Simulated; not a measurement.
{"formula": "MgCo6SbAs3", "space_group": "P-6m2", "property": "electric field gradients and quadrupole couplings", "method": {"name": "r²SCAN", "program": "dft", "known_error": "In our tests on 74 crystals, none a known magnet or with a U, 83 quadrupole couplings lay typically 10% from the measured ones, but small ones can be far off, and in four salts with nearly degenerate d orbitals Fe's Mössbauer splittings were mostly 1.6 to 3 times too large."}, "notes": ["The gradients are for atoms at rest. Vzz is the tensor's principal value of largest size. A coupling is the size of eQVzz/h, for the isotope's tabulated quadrupole moment Q (Stone, IAEA, INDC(NDS)-0833, 2021). A site's number counts its element's sites in the structure's order.", "Spin–orbit coupling is left out, which can move the gradients at and beside Sb. In our tests it moved some heavy elements' by next to nothing, and Bi's in Bi₂Se₃ by over half.", "At Mg, Co1, Co2 and Sb, a coarser mesh of k-points may change the gradient by up to a quarter, or by 0.04 × 10²¹ V/m² where it is small.", "The remaining notes are on the crystal's structure and ground state.", "r²SCAN puts the magnetic metals Cr, Fe and Co too low in energy beside many of their compounds, so one that has been made can seem unstable, most of all where that element is among its competing phases.", "r²SCAN can give a metal moments that are too large, or that the real one lacks, and can choose the wrong order."], "caution": "The crystal's structure or ground state is in some doubt; see the notes after the results.", "values": {"sites": {"Mg": {"Vzz_1e21_V_per_m2": -0.24, "asymmetry": 0.19, "isotope": "25Mg", "quadrupole_coupling_size_MHz": 1.15, "highest_NQR_line_MHz": 0.344}, "Co1": {"Vzz_1e21_V_per_m2": -2.53, "asymmetry": 0.25, "isotope": "59Co", "quadrupole_coupling_size_MHz": 25.7, "highest_NQR_line_MHz": 5.48}, "Co2": {"Vzz_1e21_V_per_m2": 1.84, "asymmetry": 0.19, "isotope": "59Co", "quadrupole_coupling_size_MHz": 18.7, "highest_NQR_line_MHz": 3.99}, "Sb": {"Vzz_1e21_V_per_m2": -3.37, "asymmetry": 0.03, "isotope": "121Sb", "quadrupole_coupling_size_MHz": 44.3, "highest_NQR_line_MHz": 13.3}, "As": {"Vzz_1e21_V_per_m2": -9.7, "asymmetry": 0.23, "Vzz_axis": "at right angles to c", "isotope": "75As", "quadrupole_coupling_size_MHz": 72.9, "highest_NQR_line_MHz": 36.8}}}, "structure": {"cell": {"a": 6.98, "c": 3.589}, "sites": [["Mg", "1a", 0, 0, 0], ["Co", "3j", 0.5429, 0.4571, 0], ["Co", "3k", 0.1932, 0.8068, 0.5], ["Sb", "1c", "1/3", "2/3", 0], ["As", "3k", 0.8183, 0.1817, 0.5]], "relaxed_in": "r²SCAN", "starting_structure": "a calculated one from the Open Quantum Materials Database"}, "ground_state": {"method": "r²SCAN", "program": "dft", "energy_above_hull_meV_per_atom": 163, "magnetic_order": "antiferromagnetic", "kind_of_order_is_decided_in_this_method": false}, "notes_on_the_results": {"notes": ["By Löwdin's projections, As's p orbital along the axis of Vzz holds 1.34 electrons, and the two across it 1.29 each on average. These counts move charge from anions to cations, so they compare only between sites with like neighbours, and to about 0.03 electron. In our tests an imbalance of under 0.2 electron followed the gradient poorly.", "The gradients are those of the magnetic state, whose order, uneven filling of the orbitals or slight distortion can give a site a gradient or an asymmetry that the structure's symmetry forbids. Where it makes a site's atoms differ, the largest is given. Vzz runs from −9.70 to −6.96 at As, from −2.53 to −1.68 at Co1 and from +0.84 to +1.84 at Co2. An NQR line leaves out the hyperfine field of that order, which would split it.", "The remaining notes are on the crystal's structure and ground state.", "The magnetic order is undecided, since the lowest states are too close to rank with confidence.", "In its magnetic order, a distortion shifts atoms by up to 0.02 Å, which is averaged out in the structure that is given."]}, "run_times": {"this_property": ["r²SCAN single point with electric field gradients, 2 runs (22 atoms, spin-polarised): 1.9 min (300 k-points) and 3.7 min (616 k-points) on 16 vCPUs (AMD EPYC).", "r²SCAN single point (22 atoms, 336 k-points, spin-polarised): 3.8 min on 16 vCPUs (AMD EPYC).", "Together these used 2.5 vCPU-hours."]}}